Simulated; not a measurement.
{"formula": "CdSnAs2", "space_group": "I-42d", "property": "the elastic constants, and the bulk, shear and Young's moduli, in a hybrid", "method": {"name": "small strains in a hybrid, starting from the crystal as relaxed in B3LYP", "program": "dft", "run_in": "B3LYP", "as_run": ["The DFT code strained the relaxed crystal in B3LYP. Its stresses aren't corrected for its coarse k-mesh, since r²SCAN's gap is so narrow that a strain may close it."], "in_general": "The crystal is strained slightly along each independent direction, in the hybrid that relaxed it and its own magnetic order. Each cell's atoms are relaxed on a coarse k-mesh, and r²SCAN's change of stress on a fine one corrects for that, except in a magnetic or correlated insulator, or where a strain nearly closes r²SCAN's gap. The moduli are Hill's means at 0 K. The DFT code relaxes the crystal and each strained cell's atoms, and gives the stresses. Our own scripts combine them and fit the constants."}, "caution": "Some of these results are doubtful; see the notes after them.", "structure": {"cell": {"a": 6.248, "c": 12.231}, "sites": [["Cd", "4a", 0, 0, 0], ["Sn", "4b", 0, 0, 0.5], ["As", "8d", 0.2557, 0.25, 0.125]], "relaxed_in": "B3LYP", "starting_structure": "a calculated one from the Materials Project"}, "values": {"bulk_modulus_in_GPa": 48, "shear_modulus_in_GPa": 24, "Young's_modulus_in_GPa": 62}, "notes_on_the_results": {"notes": ["The DFT code strained the relaxed crystal in B3LYP. Its stresses aren't corrected for its coarse k-mesh, since r²SCAN's gap is so narrow that a strain may close it.", "Elastic constants in GPa (atoms relaxed under strains of about 1%, x along a and y in the plane of a and b): C₁₁ = 71.6, C₁₂ = 36.4, C₁₃ = 36.4, C₃₃ = 69.9, C₄₄ = 29.7, C₆₆ = 31.5.", "A polycrystal, by Hill's mean: bulk modulus 47.9 GPa, shear modulus 24.2 GPa, Young's modulus 62.2 GPa, Poisson's ratio 0.28."]}, "run_times": {"this_calculation": ["B3LYP relaxation in a fixed cell for the elastic constants, 5 runs (8 atoms, 32 k-points): from 21 s to 54 s (both of those: 5 steps) on 16 vCPUs, summing to 2.5 min."]}}